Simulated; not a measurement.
{"formula": "Ba2Cu6As5", "space_group": "I4/mmm", "property": "Bader charges", "method": {"name": "r²SCAN, with Bader's analysis of the density", "program": "our DFT code", "known_error": "In our tests on over 100 crystals, our DFT code's and VASP's mean charges of an element differed by 0.01 e in the median, and by about 0.3 e at most, in perchlorates, where our DFT code's match a calculation with all the electrons."}, "notes": ["Sites are numbered by element in the order of the structure's list, and are given only where an element's atoms differ by 0.05 e or more.", "A Bader charge is not an oxidation state: in a salt it's usually smaller, and in an alloy it also counts how the atoms share the space.", "Our own script averages the atoms' charges, and gives any maximum of the density on a bond between two like atoms of a non-metal or metalloid to those atoms.", "Electrons between the atoms, as in an electride, count as an atom's unless the density has a maximum there."], "values": {"mean_charges_e": {"Ba": 1.33, "Cu": 0.21, "As": -0.78}, "charges_of_unlike_sites_e": {"As1": -0.49, "As2": -0.84, "As3": -0.86}, "mean_basin_volumes_Å3": {"Ba": 26.0, "Cu": 13.9, "As": 24.0}}, "structure": {"cell": {"a": 4.131, "c": 29.888}, "sites": [["Ba", "4e", 0, 0, 0.148], ["Cu", "4d", 0, 0.5, 0.25], ["Cu", "8g", 0, 0.5, 0.0464], ["As", "2a", 0, 0, 0], ["As", "4e", 0, 0, 0.293], ["As", "4e", 0, 0, 0.4118]], "relaxed_in": "r²SCAN", "starting_structure": "a calculated one, made by putting other elements into a structure from the Materials Project or the Crystallography Open Database and relaxing it with the learned potential PET-OMat"}, "ground_state": {"method": "r²SCAN", "program": "our DFT code", "energy_above_hull_meV_per_atom": 25, "magnetic_order": "none"}, "run_times": {"this_property": ["Our DFT code, r²SCAN single point with Bader charges (13 atoms, 400 k-points): 57 s on 4 vCPUs (Intel Xeon)."]}}